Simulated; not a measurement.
{"formula": "RbGaH2", "space_group": "Pnma", "property": "band gap", "method": {"name": "HSE06, without phonons or spin–orbit coupling, but for the values that name the coupling", "program": "dft", "known_error": "In our tests on 150 semiconductors to which it gave 1 to 4 eV, HSE06 missed the measured gap by 0.3 eV on average, and was up to about 1 eV too narrow in ionic ones."}, "notes": ["HSE06's band edges were sought on its k-mesh, at points where the ground state's bands lie at or near their edges, and where its own levels pointed to a narrower gap. So a place that symmetry doesn't fix is usually taken from those bands, and is only rough.", "Coordinates of k are in the reciprocal axes of the conventional cell."], "values": {"band_gap_eV": 2.11, "gap_type": "indirect", "valence_top_at": "Γ", "conduction_bottom_at": "zone-boundary point k = (0.5, 0, 0)", "least_direct_gap_eV": 2.2, "least_direct_gap_at": "near k = (0.42, 0, 0)", "band_gap_with_spin_orbit_eV": 2.11}, "structure": {"cell": {"a": 7.464, "b": 4.488, "c": 9.462}, "sites": [["Rb", "4c", 0.1235, 0.25, 0.1746], ["Ga", "4c", 0.0629, 0.25, 0.5342], ["H", "4c", 0.1003, 0.25, 0.7057], ["H", "4c", 0.2757, 0.25, 0.4821]], "relaxed_in": "r²SCAN", "starting_structure": "a measured one, of the deuterated compound, from the Crystallography Open Database"}, "ground_state": {"method": "r²SCAN", "program": "dft", "energy_above_hull_meV_per_atom": 0, "band_gap_eV": 1.76, "magnetic_order": "none"}, "notes_on_the_results": {"notes": ["Spin–orbit coupling doesn't change the gap in r²SCAN on this structure, and so is taken not to change HSE06's."]}, "run_times": {"this_property": ["HSE06 single point with band energies (16 atoms, 45 k-points, bands at 6 k-points): 21 s on 16 vCPUs (AMD EPYC).", "r²SCAN+SOC single point with band energies (16 atoms, 45 k-points, with a search for the band edges over many further k-points): 12 s on 16 vCPUs (AMD EPYC).", "Together these used 8.8 vCPU-minutes.", "Of these, the runs added for a study of the band edges with spin–orbit coupling (methods run: r²SCAN+SOC) used 3.2 vCPU-minutes.", "A calculation may also rest on runs that weren't added for it."]}}